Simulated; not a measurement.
{"formula": "BiVO4", "space_group": "I4_1/a", "property": "electronic permittivity and Born charges", "method": {"name": "HSE06 perturbation theory, with the ions held, on the structure from r²SCAN", "program": "dft", "known_error": "In our tests of HSE06 on 19 crystals without moments, the electronic permittivity was typically 2% from the measured one, and at worst 35% too low."}, "notes": ["The indices and the reflectance, at normal incidence, hold well below the gap and above the vibrations, and the polarisability is by Clausius and Mossotti's relation. A single permittivity is a mean over directions, and the single index and the reflectance follow from the mean electronic permittivity. The principal indices are listed lowest first, and the birefringence is their spread.", "Tensors have x along a and y in the plane of a and b, and a Born tensor is that of the atom at its site's listed position, with a row for each direction of the field.", "The structure's stability wasn't tested in HSE06.", "The values leave out spin–orbit coupling.", "The remaining notes are on the crystal's structure and ground state.", "With spin–orbit coupling a gap in r²SCAN is usually too narrow, so it needn't be nearer the real one than the gap without."], "structure": {"origin_choice": 2, "cell": {"a": 5.121, "c": 11.621}, "sites": [["Bi", "4a", 0, 0.25, 0.125], ["V", "4b", 0, 0.25, 0.625], ["O", "16f", 0.1391, 0.0011, 0.7037]], "relaxed_in": "r²SCAN", "starting_structure": "a measured one from the Crystallography Open Database"}, "values": {"electronic_permittivity": 5.97, "refractive_index": 2.44, "principal_refractive_indices": [2.328, 2.5, 2.5], "birefringence": 0.172, "reflectance_below_the_gap": 0.176, "electronic_polarisability_Å3_per_formula_unit": 11.3, "electronic_permittivity_tensor": [[6.25, 0, 0], [0, 6.25, 0], [0, 0, 5.42]], "born_charges_e": [{"site": "Bi", "mean": 5.83, "tensor": [[5.82, -0.1, 0], [0.1, 5.82, 0], [0, 0, 5.86]]}, {"site": "V", "mean": 5.2, "tensor": [[5.73, 0, 0], [0, 5.73, 0], [0, 0, 4.13]]}, {"site": "O", "mean": -2.76, "tensor": [[-2.36, 1.55, -0.2], [1.5, -3.41, 1.44], [-0.21, 1.22, -2.5]]}]}, "measured": ["Measured on BiVO4 (phase not stated): refractive index 2.45 (single crystal, at 670 nm, mean refractive index).", "Measured on BiVO4 (phase not stated): refractive index 2.45 (at 670 nm, mean index)."], "ground_state": {"method": "r²SCAN", "program": "dft", "energy_above_hull_meV_per_atom": 0, "magnetic_order": "none"}, "notes_on_the_results": {"notes": ["The field's k-mesh was a little too coarse. So the response is corrected by two thirds of the change that r²SCAN shows from that mesh to a converged one, since HSE06's electronic permittivity changed by about that share in our tests. Uncorrected, its mean is 5.89.", "The remaining notes are on the crystal's structure and ground state.", "The crystal's relaxation began in space group C2/c with 12 atoms in the primitive cell, and ended within 0.03 Å of the higher symmetry of space group I4_1/a.", "Without spin–orbit coupling, a wide gap in r²SCAN of an oxide of Bi is typically within about 10% of the measured edge of absorption."]}, "run_times": {"this_property": ["HSE06 single point (12 atoms, 32 k-points): 22 s on 16 vCPUs (AMD EPYC).", "HSE06 DFPT permittivity and Born charges with their ground state (12 atoms, 32 k-points): 4.5 min on 16 vCPUs (AMD EPYC).", "r²SCAN DFPT permittivity and Born charges with their ground state, 2 runs (12 atoms): 21 s (32 k-points) and 75 s (96 k-points, 192-point k-mesh for the field's response in a reduced basis) on 16 vCPUs (AMD EPYC).", "Together these used 1.7 vCPU-hours."]}}